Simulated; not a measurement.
{"formula": "K6Ge2O7", "space_group": "P2_1/c", "property": "refractive index and optical absorption", "method": {"name": "r²SCAN by independent particles, moved to HSE06's gap, without excitons, local fields, phonons or spin–orbit coupling", "program": "dft", "known_error": "In our tests on 54 crystals with direct gaps over 1.2 eV, it missed the refractive index measured below the gap by 3% on average, while Abbe numbers were about a quarter too high, and absorption near the edge was often only half the measured."}, "notes": ["The remaining notes are on the crystal's structure and ground state.", "The gap in r²SCAN is typically 20 to 30% too narrow, by our tests."], "structure": {"cell": {"a": 6.528, "b": 9.082, "c": 11.119, "beta": 124.14}, "sites": [["K", "4e", 0.0964, 0.2107, 0.2201], ["K", "4e", 0.2932, 0.5266, 0.0442], ["K", "4e", 0.4539, 0.1494, 0.0761], ["Ge", "4e", 0.1852, 0.6426, 0.6315], ["O", "2a", 0, 0, 0], ["O", "4e", 0.0098, 0.2037, 0.4353], ["O", "4e", 0.2511, 0.5872, 0.8], ["O", "4e", 0.4508, 0.6632, 0.6301]], "relaxed_in": "r²SCAN", "starting_structure": "a calculated one from the Materials Project"}, "values": {"refractive_index_at_long_wavelengths": 1.6, "electronic_permittivity": 2.57, "refractive_index_at_589_nm": 1.62, "refractive_index_at_589_nm_by_polarisation": {"along b": 1.61, "nearly perpendicular to the ab plane": 1.63, "at 8° from a": 1.63}, "birefringence_at_long_wavelengths": 0.015, "birefringence_at_589_nm": 0.016, "abbe_number": 44, "onset_of_direct_absorption_at_1_per_μm_eV": 5.37, "onset_above_band_gap_eV": 0.47, "onset_of_direct_absorption_at_10_per_μm_eV": 5.91, "direct_absorption_at_589_nm_per_μm": 0, "efficiency_of_an_ideal_solar_cell_0.5_μm_thick_by_direct_absorption_percent": 0.0}, "ground_state": {"method": "r²SCAN", "program": "dft", "energy_above_hull_meV_per_atom": 0, "magnetic_order": "none"}, "notes_on_the_results": {"notes": ["Every transition is moved up by 1.04 eV, which makes the least direct gap 4.90 eV, as in HSE06. That is also its band gap.", "The transition across r²SCAN's least direct gap, at Γ, is forbidden or nearly so: its Kane energy 2|p|²/m is under 0.01 eV. The first transition at that point whose mean Kane energy is 1 eV or more lies 0.52 eV higher.", "Direct absorption that is under 1 per μm, but can still matter in a thick piece, begins at the least direct gap of 4.90 eV.", "Some polarisation reaches 1 per μm at 5.14 eV, and at 5.45 eV all of them do, a spread of 0.31 eV. The first polarisation lies along c and the last nearly perpendicular to the bc plane, 78° apart.", "Up to 12 eV, the mean ε₂, smoothed, has peaks of 2.1 at 8.9 eV and 1.9 at 11.2 eV.", "The onsets share the error of HSE06's gap. In our tests on crystals other than halides to which it gave 4 to 6 eV, HSE06 missed 14 measured band gaps by 0.4 eV on average, nearly always too narrow, and 28 edges of absorption by as much, either way.", "The remaining notes are on the crystal's structure and ground state.", "The crystal's relaxation began in space group Pc with 30 atoms in the primitive cell, and ended within 0.03 Å of the higher symmetry of space group P2_1/c."]}, "run_times": {"this_property": ["HSE06 single point with band energies (30 atoms, 12 k-points, bands at 6 k-points): 44 s on 16 vCPUs (AMD EPYC).", "r²SCAN single point with independent-particle optics, 2 runs (30 atoms, 36 k-points): 28 s (1 k-point for the optics, 58 empty bands) and 5.9 min (108 empty bands) on 16 vCPUs (AMD EPYC).", "Together these used 1.9 vCPU-hours."]}}